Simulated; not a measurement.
{"formula": "SrSn(SO4)2", "space_group": "P-3", "property": "electric field gradients and quadrupole couplings", "method": {"name": "r²SCAN", "program": "dft", "known_error": "In our tests on 74 crystals, 83 quadrupole couplings of various elements lay typically 10% from the measured ones, and within 25% four times in five, though small ones can be far off."}, "notes": ["The gradients are for atoms at rest. Vzz is the tensor's principal value of largest size. A coupling is the size of eQVzz/h, for the isotope's tabulated quadrupole moment Q (Stone, IAEA, INDC(NDS)-0833, 2021). A site's number counts its element's sites in the structure's order.", "Spin–orbit coupling is left out, which can move the gradients at and beside Sn. In our tests it moved some heavy elements' by next to nothing, and Bi's in Bi₂Se₃ by over half.", "The remaining notes are on the crystal's structure and ground state.", "The gap in r²SCAN is typically 20 to 30% too narrow, by our tests."], "values": {"sites": {"Sr": {"Vzz_1e21_V_per_m2": -6.96, "asymmetry": 0.0, "isotope": "87Sr", "quadrupole_coupling_size_MHz": 51.4, "highest_NQR_line_MHz": 8.56}, "Sn": {"Vzz_1e21_V_per_m2": -3.89, "asymmetry": 0.0}, "S": {"Vzz_1e21_V_per_m2": -1.25, "asymmetry": 0.0, "isotope": "33S", "quadrupole_coupling_size_MHz": 2.1, "highest_NQR_line_MHz": 1.05}, "O1": {"Vzz_1e21_V_per_m2": 12.8, "asymmetry": 0.0, "Vzz_axis": "along c (towards a neighbouring S)", "isotope": "17O", "quadrupole_coupling_size_MHz": 7.92, "highest_NQR_line_MHz": 2.38}, "O2": {"Vzz_1e21_V_per_m2": 13.8, "asymmetry": 0.19, "Vzz_axis": "towards a neighbouring S", "isotope": "17O", "quadrupole_coupling_size_MHz": 8.51, "highest_NQR_line_MHz": 2.54}}}, "structure": {"cell": {"a": 5.243, "c": 7.817}, "sites": [["Sr", "1a", 0, 0, 0], ["Sn", "1b", 0, 0, 0.5], ["S", "2d", "1/3", "2/3", 0.2033], ["O", "2d", "1/3", "2/3", 0.0151], ["O", "6g", 0.1398, 0.3615, 0.2661]], "relaxed_in": "r²SCAN", "starting_structure": "a calculated one from the Alexandria database"}, "ground_state": {"method": "r²SCAN", "program": "dft", "energy_above_hull_meV_per_atom": 105, "magnetic_order": "none"}, "notes_on_the_results": {"notes": ["By Löwdin's projections, O1's p orbital along the axis of Vzz holds 1.44 electrons, and the two across it 1.76 each on average; O2's p orbital along the axis of Vzz holds 1.44 electrons, and the two across it 1.79 each on average. These counts move charge from anions to cations, so they compare only between sites with like neighbours, and to about 0.03 electron. In our tests such counts followed large changes of a gradient, but not always those of about 10%."]}, "run_times": {"this_property": ["r²SCAN single point with electric field gradients (12 atoms, 192 k-points): 11 s on 4 vCPUs (AMD EPYC).", "r²SCAN single point (12 atoms, 192 k-points): 15 s on 4 vCPUs (AMD EPYC).", "Together these used 1.7 vCPU-minutes."]}}